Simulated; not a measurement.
{"series": "A molecule breaks one of a surface atom's bonds (the proton's relay: none; the surface: Ge(110), with one H on each top Ge atom; the site: 1; the bond: to *GeH (a chain bond); the atom's end groups: Br; the atom's bonds to the solid: 3)", "what_changes": "the etchant", "about": "These values are gathered from the members' own records, and the series may have further members that aren't given here. A pair of members is compared in the methods that have both. The methods disagree on it if two put it in opposite orders, each by more than any stated margin, and it's otherwise too close to tell if one is within that margin. Signs are counted likewise. A percentage is null where the mean size is within the margin. Agreement between methods doesn't show that they're right.", "quantities": [{"quantity": "the barrier from the lowest earlier minimum on the surface to the saddle, in eV"}, {"quantity": "the largest rise on the whole way from the reactants to the products, any desorption included, in eV"}, {"quantity": "the saddle's energy from the gas, in eV"}, {"quantity": "the adsorption energy, in eV", "methods_and_checks": [{"for": ["HBr", "HCl"], "about": "Plane-wave PAW DFT on slabs in VASP 6.6.1, with no zero-point terms. A learned potential proposed the structures, r²SCAN+rVV10 converged them, and any other method is a single point on those. Where 17 saddles from the same search were set against experiments, mostly for small molecules on silicon and metals, r²SCAN+rVV10's energy from the gas was off by 0.38 eV on average (70% of their mean size), and too low in 16. Against seven measured activation energies of eliminations from silanes, halodisilanes and germanes in the gas, r²SCAN+rVV10 with zero-point terms was off by 0.18 eV on average (8%), and missed our mark on the changes between like reactions (0.28 eV off, or about 100% of their mean size). On those molecules ωB97M-V (7%) and CCSD(T) (5%) met our marks. The highest step of one atom's removal didn't predict the measured activation energies of eight whole etches of Si and SiO₂, and missed our mark. Three of those, all by halogens or their atoms, had a stage for which no path to a stable product was found, and the other five were off by 0.8 eV on average (about 80%). These checks, and any counts of repeated searches, are from calculations in our DFT code, another code. The quickest 26 of 28 steps that were searched afresh in both codes had the same sort of outcome, though in one a search found only a part of the path. Their r²SCAN+rVV10 barriers and other energies differed by a mean 0.018 eV (under 2%), and by at most 0.05 eV but for two reaction energies (0.13 and 0.28 eV), whose searches probably found different products. The other 2 weren't compared. RPBE has no dispersion term, so can put a state that dispersion binds, as it does a large adsorbed molecule, far too high. The methods' agreement is therefore also counted without it."}, {"for": ["HF", "H₂O"], "about": "Plane-wave PAW DFT on slabs in VASP 6.6.1, with no zero-point terms. A learned potential proposed the structures, r²SCAN+rVV10 converged them, and any other method is a single point on those. Where 17 saddles from the same search were set against experiments, mostly for small molecules on silicon and metals, r²SCAN+rVV10's energy from the gas was off by 0.38 eV on average (70% of their mean size), and too low in 16. Against seven measured activation energies of eliminations from silanes, halodisilanes and germanes in the gas, r²SCAN+rVV10 with zero-point terms was off by 0.18 eV on average (8%), and missed our mark on the changes between like reactions (0.28 eV off, or about 100% of their mean size). On those molecules ωB97M-V (7%) and CCSD(T) (5%) met our marks. The highest step of one atom's removal didn't predict the measured activation energies of eight whole etches of Si and SiO₂, and missed our mark. Three of those, all by halogens or their atoms, had a stage for which no path to a stable product was found, and the other five were off by 0.8 eV on average (about 80%). These checks, and any counts of repeated searches, are from calculations in our DFT code, another code. The quickest 26 of 28 steps that were searched afresh in both codes had the same sort of outcome, though in one a search found only a part of the path. Their r²SCAN+rVV10 barriers and other energies differed by a mean 0.018 eV (under 2%), and by at most 0.05 eV but for two reaction energies (0.13 and 0.28 eV), whose searches probably found different products. The other 2 weren't compared. RPBE has no dispersion term, so can put a state that dispersion binds, as it does a large adsorbed molecule, far too high. The methods' agreement is therefore also counted without it. A value “on a cluster” is a hybrid's on the slab, corrected to the named method on a cluster that is cut from it, and so isn't independent of that hybrid's."}], "members": [{"member": "HBr", "r²SCAN+rVV10": -0.25, "HSE06-D3(BJ)": -0.3, "rev-vdW-DF2": -0.26, "RPBE": -0.02}, {"member": "HCl", "r²SCAN+rVV10": -0.24, "HSE06-D3(BJ)": -0.27, "rev-vdW-DF2": -0.25, "RPBE": -0.04}, {"member": "HF", "r²SCAN+rVV10": -0.29, "HSE06-D3(BJ)": -0.26, "rev-vdW-DF2": -0.27, "RPBE": -0.13}, {"member": "H₂O", "r²SCAN+rVV10": -0.23, "HSE06-D3(BJ)": -0.21, "rev-vdW-DF2": -0.22, "RPBE": -0.04, "ωB97M-V on a cluster": -0.21}], "agreement": {"margin": 0.03, "all methods but RPBE and ωB97M-V on a cluster": {"on_each_member's_sign": {"agree": 4, "disagree": 0}, "on_each_pair's_order": {"agree": 1, "disagree": 1, "too_close_to_tell": 4}}, "all methods": {"on_each_member's_sign": {"agree": 3, "disagree": 0, "too_close_to_tell": 1}, "on_each_pair's_order": {"agree": 1, "disagree": 1, "too_close_to_tell": 4}}, "HSE06-D3(BJ) against r²SCAN+rVV10": {"on_each_member's_sign": {"agree": 4, "disagree": 0}, "on_each_pair's_order": {"agree": 1, "disagree": 1, "too_close_to_tell": 4}, "mean_difference": -0.0075, "mean_absolute_difference_as_percent_of_the_mean_size": 12.9, "mean_absolute_difference_in_changes_between_members_as_percent_of_their_mean_size": 152.6}, "rev-vdW-DF2 against r²SCAN+rVV10": {"on_each_member's_sign": {"agree": 4, "disagree": 0}, "on_each_pair's_order": {"agree": 1, "disagree": 0, "too_close_to_tell": 5}, "mean_difference": 0.0025, "mean_absolute_difference_as_percent_of_the_mean_size": 5.0, "mean_absolute_difference_in_changes_between_members_as_percent_of_their_mean_size": 57.9}, "RPBE against r²SCAN+rVV10": {"on_each_member's_sign": {"agree": 3, "disagree": 0, "too_close_to_tell": 1}, "on_each_pair's_order": {"agree": 3, "disagree": 0, "too_close_to_tell": 3}, "mean_difference": 0.195, "mean_absolute_difference_as_percent_of_the_mean_size": 77.2, "mean_absolute_difference_in_changes_between_members_as_percent_of_their_mean_size": 115.8}}}, {"quantity": "the reaction energy, in eV", "methods_and_checks": [{"for": ["HBr", "HCl"], "about": "Plane-wave PAW DFT on slabs in VASP 6.6.1, with no zero-point terms. A learned potential proposed the structures, r²SCAN+rVV10 converged them, and any other method is a single point on those. Where 17 saddles from the same search were set against experiments, mostly for small molecules on silicon and metals, r²SCAN+rVV10's energy from the gas was off by 0.38 eV on average (70% of their mean size), and too low in 16. Against seven measured activation energies of eliminations from silanes, halodisilanes and germanes in the gas, r²SCAN+rVV10 with zero-point terms was off by 0.18 eV on average (8%), and missed our mark on the changes between like reactions (0.28 eV off, or about 100% of their mean size). On those molecules ωB97M-V (7%) and CCSD(T) (5%) met our marks. The highest step of one atom's removal didn't predict the measured activation energies of eight whole etches of Si and SiO₂, and missed our mark. Three of those, all by halogens or their atoms, had a stage for which no path to a stable product was found, and the other five were off by 0.8 eV on average (about 80%). These checks, and any counts of repeated searches, are from calculations in our DFT code, another code. The quickest 26 of 28 steps that were searched afresh in both codes had the same sort of outcome, though in one a search found only a part of the path. Their r²SCAN+rVV10 barriers and other energies differed by a mean 0.018 eV (under 2%), and by at most 0.05 eV but for two reaction energies (0.13 and 0.28 eV), whose searches probably found different products. The other 2 weren't compared. RPBE has no dispersion term, so can put a state that dispersion binds, as it does a large adsorbed molecule, far too high. The methods' agreement is therefore also counted without it."}, {"for": ["HF", "H₂O"], "about": "Plane-wave PAW DFT on slabs in VASP 6.6.1, with no zero-point terms. A learned potential proposed the structures, r²SCAN+rVV10 converged them, and any other method is a single point on those. Where 17 saddles from the same search were set against experiments, mostly for small molecules on silicon and metals, r²SCAN+rVV10's energy from the gas was off by 0.38 eV on average (70% of their mean size), and too low in 16. Against seven measured activation energies of eliminations from silanes, halodisilanes and germanes in the gas, r²SCAN+rVV10 with zero-point terms was off by 0.18 eV on average (8%), and missed our mark on the changes between like reactions (0.28 eV off, or about 100% of their mean size). On those molecules ωB97M-V (7%) and CCSD(T) (5%) met our marks. The highest step of one atom's removal didn't predict the measured activation energies of eight whole etches of Si and SiO₂, and missed our mark. Three of those, all by halogens or their atoms, had a stage for which no path to a stable product was found, and the other five were off by 0.8 eV on average (about 80%). These checks, and any counts of repeated searches, are from calculations in our DFT code, another code. The quickest 26 of 28 steps that were searched afresh in both codes had the same sort of outcome, though in one a search found only a part of the path. Their r²SCAN+rVV10 barriers and other energies differed by a mean 0.018 eV (under 2%), and by at most 0.05 eV but for two reaction energies (0.13 and 0.28 eV), whose searches probably found different products. The other 2 weren't compared. RPBE has no dispersion term, so can put a state that dispersion binds, as it does a large adsorbed molecule, far too high. The methods' agreement is therefore also counted without it. A value “on a cluster” is a hybrid's on the slab, corrected to the named method on a cluster that is cut from it, and so isn't independent of that hybrid's."}], "members": [{"member": "HBr", "r²SCAN+rVV10": 1.09, "HSE06-D3(BJ)": 1.04, "rev-vdW-DF2": 1.02, "RPBE": 1.65}, {"member": "HCl", "r²SCAN+rVV10": 1.15, "HSE06-D3(BJ)": 1.16, "rev-vdW-DF2": 1.11, "RPBE": 1.71}, {"member": "HF", "note": "It's to the lowest product found. The path's own is +1.00 eV in r²SCAN+rVV10. ", "r²SCAN+rVV10": 0.64, "HSE06-D3(BJ)": 0.85, "rev-vdW-DF2": 0.72, "RPBE": 1.19}, {"member": "H₂O", "note": "It's to the lowest product found. The path's own is +1.28 eV in r²SCAN+rVV10. ", "r²SCAN+rVV10": 1.16, "HSE06-D3(BJ)": 1.31, "rev-vdW-DF2": 1.2, "RPBE": 1.77}], "agreement": {"margin": 0.03, "all methods but RPBE": {"on_each_member's_sign": {"agree": 4, "disagree": 0}, "on_each_pair's_order": {"agree": 5, "disagree": 0, "too_close_to_tell": 1}}, "all methods": {"on_each_member's_sign": {"agree": 4, "disagree": 0}, "on_each_pair's_order": {"agree": 5, "disagree": 0, "too_close_to_tell": 1}}, "HSE06-D3(BJ) against r²SCAN+rVV10": {"on_each_member's_sign": {"agree": 4, "disagree": 0}, "on_each_pair's_order": {"agree": 5, "disagree": 0, "too_close_to_tell": 1}, "mean_difference": 0.08, "mean_absolute_difference_as_percent_of_the_mean_size": 10.4, "mean_absolute_difference_in_changes_between_members_as_percent_of_their_mean_size": 56.8}, "rev-vdW-DF2 against r²SCAN+rVV10": {"on_each_member's_sign": {"agree": 4, "disagree": 0}, "on_each_pair's_order": {"agree": 5, "disagree": 0, "too_close_to_tell": 1}, "mean_difference": 0.0025, "mean_absolute_difference_as_percent_of_the_mean_size": 5.7, "mean_absolute_difference_in_changes_between_members_as_percent_of_their_mean_size": 32.7}, "RPBE against r²SCAN+rVV10": {"on_each_member's_sign": {"agree": 4, "disagree": 0}, "on_each_pair's_order": {"agree": 5, "disagree": 0, "too_close_to_tell": 1}, "mean_difference": 0.57, "mean_absolute_difference_as_percent_of_the_mean_size": 56.4, "mean_absolute_difference_in_changes_between_members_as_percent_of_their_mean_size": 11.1}}}]}